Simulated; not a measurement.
{"formula": "BaSmCuS3", "space_group": "Cmcm", "property": "elastic stiffness", "method": {"name": "r²SCAN, from the stresses under strains of about 1% with the atoms relaxed, at 0 K", "program": "our DFT code", "known_error": "In our tests of r²SCAN on semiconductors and insulators without moments, the bulk modulus was typically 6% from the measured one (167 crystals), and the shear modulus 4%, mostly too high (57)."}, "notes": ["The constants are the independent ones, in Voigt's notation, with x along a and y in the plane of a and b.", "The first three moduli are a polycrystal's, as Hill's means of Reuss's and Voigt's bounds, and they give the sound speeds and the Debye temperature. The hydrostatic bulk modulus is a single crystal's, in the limit of zero pressure. The minimum conductivity is Cahill's estimate of what vibrations alone would carry in the same solid fully disordered, at high temperature, and isn't the crystal's.", "An elastically stable crystal can still have unstable vibrations.", "With 4f held in the core, any softening from those electrons' order or their response to a strain is left out. In our tests on 19 such crystals of trivalent lanthanides, eight of them elements, the bulk modulus was typically 4% from the measured one.", "The remaining notes are on the crystal's structure and ground state.", "Sm is calculated as trivalent, with its 4f electrons held in the core, so their moment and levels are left out. Its PAW file is pslibrary's, regenerated with an added f projector that was set by agreement with VASP.", "Sm's empty 4f level may really lie below the conduction band, and narrow the gap.", "r²SCAN puts Cu's and Ag's filled d levels too high, so such a compound's gap is typically 0.6 to 1.1 eV too narrow, and can close."], "caution": "Some of these results are doubtful; see the notes after them.", "values": {"bulk_modulus_GPa": 56.0, "shear_modulus_GPa": 25.4, "young_modulus_GPa": 66.1, "poisson_ratio": 0.3, "elastically_stable": true, "elastic_constants_GPa": {"C11": 121, "C12": 37.7, "C13": 23.8, "C22": 81.7, "C23": 33.0, "C33": 116, "C44": 6.5, "C55": 34.7, "C66": 42.8}, "density_g_per_cm3": 5.18, "hydrostatic_bulk_modulus_GPa": 55.5, "bulk_modulus_bounds_GPa": [55.5, 56.4], "shear_modulus_bounds_GPa": [19.0, 31.8], "universal_anisotropy_index": 3.4, "bulk_over_shear_modulus": 2.21, "young_moduli_along_x_y_z_GPa": [103, 64.1, 102], "linear_compressibilities_along_x_y_z_per_TPa": [4.73, 7.86, 5.43], "longitudinal_sound_speed_km_per_s": 4.16, "transverse_sound_speed_km_per_s": 2.21, "mean_sound_speed_km_per_s": 2.47, "debye_temperature_K": 256, "minimum_lattice_thermal_conductivity_W_per_m_K": 0.58}, "structure": {"cell": {"a": 4.057, "b": 13.561, "c": 10.436}, "sites": [["Ba", "4c", 0, 0.2557, 0.25], ["Sm", "4a", 0, 0, 0], ["Cu", "4c", 0, 0.5317, 0.25], ["S", "4c", 0, 0.9331, 0.25], ["S", "8f", 0, 0.367, 0.5693]], "relaxed_in": "r²SCAN", "starting_structure": "a calculated one from the Open Quantum Materials Database"}, "ground_state": {"method": "r²SCAN", "program": "our DFT code", "energy_above_hull_meV_per_atom": 0, "magnetic_order_without_4f_moments": "none"}, "notes_on_the_results": {"notes": ["The crystal is so anisotropic that its polycrystal's shear modulus, and what follows from that, is only a rough guide.", "The remaining notes are on the crystal's structure and ground state.", "Learned potentials relaxed some other structures of this formula and put them higher, and DFT didn't calculate them, so one may still be lower."]}, "run_times": {"this_property": ["Our DFT code, r²SCAN relaxation in a fixed cell for the elastic constants, 7 runs (12 atoms, 80 k-points): from 12 s (2 steps) to 22 s (5 steps) on 16 vCPUs (AMD EPYC), summing to 1.9 min."]}}